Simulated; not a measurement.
{"formula": "ZrRuPdIn", "space_group": "F-43m", "property": "relaxed structure and formation energy", "method": {"name": "r²SCAN", "program": "dft", "known_error": "On alloys and other crystals with few anions or none in our tests, it missed measured formation enthalpies by 0.05 eV per atom and volumes by 1.5% on average. Its competing phases and elements may have used any of our builds. Put on one zero, their energies agreed within 0.13 meV per atom in nine of ten, but about one magnetic run in fifty ended in another state."}, "notes": ["A learned potential took the relaxation's first steps, and DFT finished it. No distortion of lower symmetry was looked for, except any that an order of spins or orbitals brings, so the crystal may be unstable against one.", "The hull is built from a list of measured and predicted phases of these elements, in the same method. Most of those were relaxed by a learned potential and then loosely by DFT, which in a few left the potential's cell as it was.", "In our tests the cohesive energies of 22 transition metals missed by 0.4 eV per atom on average, and a compound carries its elements' errors in proportion.", "The states at the Fermi level are averaged over about 0.1 eV.", "Our list of phases has no other structure of this formula, so none was compared."], "caution": "Some of these results are doubtful; see the notes after them.", "values": {"formation_energy_eV_per_atom": -0.57, "energy_above_hull_meV_per_atom": 85, "cohesive_energy_eV_per_atom": 5.19, "band_gap_eV": 0.0, "states_at_fermi_level_per_eV_per_atom": 0.73, "unenhanced_sommerfeld_coefficient_mJ_per_K2_per_mol_of_atoms": 1.72, "density_g_per_cm3": 9.93, "volume_Å3_per_atom": 17.28, "magnetic_order": "none", "dimensions_of_bonding": 3, "is_polar": false, "nearest_neighbours_Å": {"Ru–In": 2.82, "Zr–Pd": 2.82, "Zr–Ru": 2.82}, "neighbours": {"Zr": "4 Ru at 2.82 Å, 4 Pd at 2.82 Å and 6 In at 3.26 Å", "Ru": "4 In at 2.82 Å, 4 Zr at 2.82 Å and 6 Pd at 3.26 Å", "Pd": "4 Zr at 2.82 Å, 4 In at 2.82 Å and 6 Ru at 3.26 Å", "In": "4 Ru at 2.82 Å, 4 Pd at 2.82 Å and 6 Zr at 3.26 Å"}, "lowest_mixture_of_other_formulas": [{"formula": "Pd2In3", "space_group": "P-3m1", "share_of_atoms": 0.357, "formation_energy_eV_per_atom": -0.556, "structure_is_from": "the Materials Project"}, {"formula": "Zr3Ru4In", "space_group": "R-3m", "share_of_atoms": 0.286, "formation_energy_eV_per_atom": -0.633, "structure_is_from": "Alexandria"}, {"formula": "ZrRu", "space_group": "Pm-3m", "share_of_atoms": 0.214, "formation_energy_eV_per_atom": -0.72, "structure_is_from": "the Materials Project"}, {"formula": "ZrPd3", "space_group": "P6_3/mmc", "share_of_atoms": 0.143, "formation_energy_eV_per_atom": -0.847, "structure_is_from": "the Materials Project"}], "energy_above_that_mixture_meV_per_atom": 85}, "structure": {"cell": {"a": 6.515}, "sites": [["Zr", "4a", 0, 0, 0], ["Ru", "4c", 0.25, 0.25, 0.25], ["Pd", "4d", 0.75, 0.75, 0.75], ["In", "4b", 0.5, 0.5, 0.5]], "relaxed_in": "r²SCAN", "before_relaxation": {"source": "a calculated one from the Alexandria database", "space_group": "F-43m", "cell": {"a": 6.565}, "sites": [["Zr", "4a", 0, 0, 0], ["Ru", "4c", 0.25, 0.25, 0.25], ["Pd", "4d", 0.75, 0.75, 0.75], ["In", "4b", 0.5, 0.5, 0.5]]}}, "notes_on_the_results": {"notes": ["In a separate calculation of its elastic constants at 0 K, a strain lowered the structure's energy, so it came out mechanically unstable. These values are for it undistorted.", "The formation energy is relative to ω-Zr (lower in r²SCAN than its usual form), hcp Ru, fcc Pd (ferromagnetic in r²SCAN, unlike the real metal; the moments lower that metal by about 10 meV per Pd atom) and tetragonal In.", "No lower state came from starting with parallel or opposed spins."]}, "run_times": {"relaxation_and_ground_state": ["The learned potential PET-MAD, first guess at the structure, which DFT may not use (4 atoms): 12 s on 4 vCPUs (AMD EPYC).", "r²SCAN single point, 7 runs: from 5 s (4 atoms, 5×5×5 k-mesh, spin-polarised) to 37 s (8 atoms, 256 k-points, spin-polarised, light settings) on 4 vCPUs, summing to 99 s.", "r²SCAN relaxation, 2 runs (4 atoms, 4 steps): 7 s (8×8×8 k-mesh) and 30 s (15×15×15 k-mesh) on 4 vCPUs.", "r²SCAN single point with band energies (4 atoms, 9×9×9 k-mesh, bands at 108 k-points): 7 s on 4 vCPUs (AMD EPYC).", "Together these used 10 vCPU-minutes."]}}